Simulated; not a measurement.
{"formula": "BaSrNiIr", "space_group": "R3m", "property": "Bader charges", "method": {"name": "r²SCAN+rVV10, with Bader's analysis of the density", "program": "our DFT code", "known_error": "In our tests on over 100 crystals, our DFT code's and VASP's mean charges of an element differed by 0.01 e in the median, and by about 0.3 e at most, in perchlorates, where our DFT code's match a calculation with all the electrons."}, "notes": ["A Bader charge is not an oxidation state: in a salt it's usually smaller, and in an alloy it also counts how the atoms share the space.", "Our own script averages the atoms' charges, and gives any maximum of the density on a bond between two like atoms of a non-metal or metalloid to those atoms.", "Electrons between the atoms, as in an electride, count as an atom's unless the density has a maximum there.", "The values leave out spin–orbit coupling."], "caution": "The crystal's structure or ground state is in some doubt; see the notes after the results.", "structure": {"cell": {"a": 4.209, "c": 24.632}, "sites": [["Ba", "3a", 0, 0, 0], ["Sr", "3a", 0, 0, 0.1627], ["Ni", "3a", 0, 0, 0.4181], ["Ir", "3a", 0, 0, 0.7503]], "relaxed_in": "r²SCAN+rVV10", "starting_structure": "a calculated one from the Alexandria database"}, "values": {"mean_charges_e": {"Ba": 0.88, "Sr": 0.97, "Ni": -0.45, "Ir": -1.41}, "mean_basin_volumes_Å3": {"Ba": 40.7, "Sr": 35.7, "Ni": 19.3, "Ir": 30.2}}, "ground_state": {"method": "r²SCAN+rVV10", "program": "our DFT code", "energy_above_hull_meV_per_atom": 15, "magnetic_order": "ferromagnetic", "kind_of_order_is_decided_in_this_method": false}, "notes_on_the_results": {"notes": ["The remaining notes are on the crystal's structure and ground state.", "The magnetic order is undecided, since a rougher run with opposed spins, which are slight within the atomic spheres, ended near or below parallel spins and wasn't followed up. DFT often gives a metal weak moments that the real one lacks, so this one's may not be real."]}, "run_times": {"this_property": ["Our DFT code, r²SCAN+rVV10 single point with Bader charges, 2 runs (4 atoms, 2,048 k-points, spin-polarised): 59 to 90 s each on 16 vCPUs (AMD EPYC)."]}}